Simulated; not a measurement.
{"formula": "CaZrSe3", "space_group": "Pnma", "property": "effective masses", "method": {"name": "r²SCAN+rVV10 without spin–orbit coupling or phonons, as the bare bands' conductivity masses, averaged over each edge's carriers at 300 K", "program": "The DFT code and BoltzTraP2 26.3.1", "known_error": "In our tests against HSE06 with spin–orbit coupling, r²SCAN's mean masses were 8% off for the electrons of 12 semiconductors and 13% off for the holes of nine, which were mostly too light."}, "notes": ["A carrier's mass is the harmonic mean over directions.", "The distance to the next band is the least at one k-point, among the states within 0.1 eV of the edge."], "caution": "The crystal's structure or ground state is in some doubt; see the notes after the results.", "structure": {"cell": {"a": 8.746, "b": 3.864, "c": 14.565}, "sites": [["Ca", "4c", 0.101, 0.25, 0.201], ["Zr", "4c", 0.3068, 0.25, 0.9545], ["Se", "4c", 0.0023, 0.25, 0.3945], ["Se", "4c", 0.1749, 0.25, 0.7934], ["Se", "4c", 0.3419, 0.25, 0.543]], "relaxed_in": "r²SCAN+rVV10", "starting_structure": "a calculated one from the Alexandria database"}, "values": {"electron_mass_mₑ": 0.56, "electron_masses_by_direction_mₑ": {"along b": 0.28, "along a": 0.87, "along c": 1.4}, "electron_density_of_states_mass_mₑ": 0.68, "effective_density_of_conduction_states_at_300_K_per_cm3": 1.4e+19, "conduction_bottom_at": "Γ", "distance_to_the_next_conduction_band_eV": 0.07, "hole_mass_mₑ": 0.66, "hole_masses_by_direction_mₑ": {"along a": 0.35, "along b": 0.85, "along c": 1.8}, "hole_density_of_states_mass_mₑ": 0.75, "effective_density_of_valence_states_at_300_K_per_cm3": 1.6e+19, "valence_top_at": "Γ", "distance_to_the_next_valence_band_eV": 0.03}, "ground_state": {"method": "r²SCAN+rVV10", "program": "dft", "energy_above_hull_meV_per_atom": 65, "magnetic_order": "none"}, "notes_on_the_results": {"notes": ["The remaining notes are on the crystal's structure and ground state.", "In r²SCAN+rVV10, a gap as narrow as this crystal's is often half the real one, or less."]}, "run_times": {"this_property": ["r²SCAN+rVV10 single point with band energies, 6 runs (20 atoms, 48 k-points): from 21 s (bands at 36 k-points) to 99 s (bands at 320 k-points) on 16 vCPUs, summing to 4.4 min.", "BoltzTraP2, band interpolation and Boltzmann transport (20 atoms, 6 bands, 433 irreducible k-points): 17 s on 4 vCPUs (Intel Xeon).", "Together these used 71 vCPU-minutes."]}}